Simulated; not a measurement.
{"formula": "SrPdGe2", "space_group": "R-3m", "property": "electric field gradients and quadrupole couplings", "method": {"name": "r²SCAN", "program": "our DFT code", "known_error": "In our tests on 74 crystals, 83 quadrupole couplings of various elements lay typically 10% from the measured ones, and within 25% four times in five, though small ones can be far off."}, "notes": ["The gradients are for atoms at rest. Vzz is the tensor's principal value of largest size. A coupling is the size of eQVzz/h, for the isotope's tabulated quadrupole moment Q (Stone, IAEA, INDC(NDS)-0833, 2021).", "The gradient at Pd is what is left of large parts that cancel. In our repeats of gradients over 0.3 × 10²¹ V/m² that passed our other checks, our DFT code's and VASP's sizes differed by over a quarter at 3 of 36 sites of Pd and 12 of 55 of Pt."], "caution": "Some of these results are doubtful; see the notes after them.", "values": {"sites": {"Sr": {"Vzz_1e21_V_per_m2": 0.8, "asymmetry": 0.0, "isotope": "87Sr", "quadrupole_coupling_size_MHz": 5.9, "highest_NQR_line_MHz": 0.984}, "Pd": {"Vzz_1e21_V_per_m2": 4.48, "asymmetry": 0.0, "isotope": "105Pd", "quadrupole_coupling_size_MHz": 71.5, "highest_NQR_line_MHz": 21.5}, "Ge": {"Vzz_1e21_V_per_m2": -0.76, "asymmetry": 0.0, "Vzz_axis": "along c", "isotope": "73Ge", "quadrupole_coupling_size_MHz": 3.6, "highest_NQR_line_MHz": 0.599}}}, "structure": {"cell": {"a": 4.26, "c": 16.8}, "sites": [["Sr", "3a", 0, 0, 0], ["Pd", "3b", 0, 0, 0.5], ["Ge", "6c", 0, 0, 0.212]], "relaxed_in": "r²SCAN", "starting_structure": "a calculated one from the Alexandria database"}, "ground_state": {"method": "r²SCAN", "program": "our DFT code", "energy_above_hull_meV_per_atom": 33, "magnetic_order": "none"}, "notes_on_the_results": {"notes": ["By Löwdin's projections, Ge's p orbital along the axis of Vzz holds 0.96 electrons, and the two across it 0.92 each on average. These counts move charge from anions to cations, so they compare only between sites with like neighbours, and to about 0.03 electron. In our tests an imbalance of under 0.2 electron followed the gradient poorly.", "At Sr and Pd, a coarser mesh of k-points may change the gradient by up to a quarter, or by 0.04 × 10²¹ V/m² where it is small.", "The remaining notes are on the crystal's structure and ground state.", "Another structure of this formula, one built by analogy with a form of SrNiGe₂, in space group Cmcm, lies 14 meV per atom below the crystal."]}, "run_times": {"this_property": ["Our DFT code, r²SCAN single point with electric field gradients, 2 runs (4 atoms): 17 s (5,324 k-points) and 25 s (12,544 k-points) on 16 vCPUs (Intel Xeon).", "Our DFT code, r²SCAN single point (4 atoms, 2,560 k-points): 32 s on 4 vCPUs (Intel Xeon).", "Together these used 13 vCPU-minutes."]}}